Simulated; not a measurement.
{"material": "amorphous GaLaO₃ on 4H-SiC", "family": "amorphous insulators on GaN and silicon carbide", "design": {"channel": "4H-SiC", "host": "La", "guest": "Ga", "share": 0.5, "nitrogen": 0}, "what": "one cell of amorphous GaLaO₃", "formula": "Ga21La21O63", "method": "Quenched from the melt with the learned potential PET-MAD, which also gave the vibrations, and relaxed with its cell in r²SCAN (our DFT code). The gap with vibrations is from one snapshot, so its difference from the gap at rest is noisy. A gap is at Γ. It passes over one filled level for every 20 anions, and up to as many empty ones that are spread over fewer than ten atoms. The optical permittivity is from r²SCAN in VASP.", "check_against_measurements": {"summary": "Barriers for holes were compared with 18 photoemission values from three groups, mostly of simple oxides on GaN. A change of insulator within one group's values was 0.63 eV off, against 1.03 eV for predicting no change, but among the metal oxides alone it was hardly better than predicting no change. Barriers for electrons failed the same check (1.6 eV off, no better than no change), and oxynitrides, the interface's own dipole and the other properties are unchecked.", "properties": {"barrier for holes": {"bar": "missed, with an error in a change of 0.63 eV, where 0.5 was allowed and predicting no change gives 1.03", "least_change_taken_as_resolved": "0.65 eV"}}, "failed": {"barrier for electrons": "an error in a change of 1.63 eV, against a bar of 0.50 and 1.60 for predicting no change"}}, "known_limit": "Against 12 measured cases on GaN and SiC, ten of this method's conduction edges were within about 0.8 eV, as often high as low. MgO's was about 3 eV too low, and that of an oxide of Al and Ti 1.5 eV too high. So a change in the barrier for electrons between insulators was no better than predicting none.", "caveats": ["By our own rule, a cell is partly crystallised if its cations' strongest Bragg peak is over half a perfect crystal's. Glassy ones have 0.15 to 0.4 of it, and some lie between.", "The hybrid's gaps of these glasses can miss those of real films by about 2 eV either way. Silica's is 9.9 eV against a measured 8.9 (Afanas'ev and Stesmans, 2000), and MgO's barriers on GaN are 2.3 eV for holes and 0.1 for electrons, against a measured 1.2 and 2.8 (Supardan and colleagues, 2019)."], "quench_ps": 14.4, "partly_crystallised": false, "density_g_cm3": 5.572, "optical_permittivity_zz": 3.756, "gap_ev": {"r2scan": 3.45, "hse06": 4.458, "dielectric_dependent_pbe0": 5.338, "dielectric_dependent_pbe0_with_vibrations": 5.004}, "cations": {"Ga": {"anions_around": 4.143, "median_bond_angstrom": 1.857}, "La": {"anions_around": 6.619, "median_bond_angstrom": 2.487}}, "largest_force_left_ev_angstrom": 0.036, "structure_from_learned_potential": {"lattice_angstrom": [[11.715, 0.0, 0.0], [0.0, 11.715, 0.0], [0.0, 0.0, 11.715]], "sites_fractional": [["O", 0.2211, 0.9719, 0.4582], ["La", 0.1126, 0.6079, 0.0828], ["O", 0.8333, 0.4766, 0.7862], ["O", 0.7522, 0.7641, 0.5845], ["O", 0.6377, 0.6396, 0.7829], ["O", 0.6889, 0.7594, 0.3469], ["Ga", 0.7876, 0.6203, 0.8292], ["Ga", 0.1059, 0.5945, 0.5386], ["La", 0.5141, 0.8772, 0.3163], ["Ga", 0.4018, 0.6304, 0.461], ["Ga", 0.6709, 0.2419, 0.779], ["Ga", 0.771, 0.6711, 0.4601], ["Ga", 0.7603, 0.8949, 0.297], ["O", 0.2991, 0.8921, 0.6653], ["O", 0.0373, 0.7426, 0.5403], ["O", 0.0697, 0.5135, 0.9169], ["Ga", 0.9657, 0.4264, 0.8488], ["O", 0.6181, 0.1003, 0.7413], ["O", 0.4312, 0.5829, 0.2931], ["La", 0.8055, 0.6778, 0.1692], ["O", 0.7959, 0.9671, 0.9311], ["O", 0.8636, 0.1789, 0.1611], ["La", 0.5969, 0.7853, 0.9494], ["Ga", 0.0059, 0.7277, 0.6969], ["O", 0.4125, 0.1237, 0.6021], ["O", 0.1252, 0.1346, 0.2928], ["O", 0.7802, 0.6055, 0.986], ["O", 0.7487, 0.2844, 0.4355], ["O", 0.025, 0.3328, 0.7344], ["La", 0.8367, 0.3792, 0.5872], ["La", 0.4478, 0.0022, 0.7607], ["Ga", 0.9538, 0.2037, 0.8044], ["O", 0.2059, 0.2875, 0.9448], ["La", 0.7802, 0.9778, 0.7172], ["O", 0.7699, 0.0459, 0.5368], ["O", 0.3612, 0.3557, 0.6903], ["O", 0.7174, 0.5269, 0.4956], ["O", 0.1804, 0.8958, 0.2181], ["Ga", 0.3507, 0.8953, 0.5173], ["O", 0.2094, 0.1582, 0.7302], ["La", 0.2634, 0.7445, 0.7978], ["O", 0.3155, 0.5912, 0.0667], ["La", 0.7924, 0.4047, 0.045], ["La", 0.0499, 0.2381, 0.128], ["O", 0.4251, 0.3821, 0.9881], ["La", 0.2635, 0.4379, 0.3352], ["O", 0.4604, 0.4766, 0.4767], ["Ga", 0.9818, 0.4992, 0.3314], ["O", 0.5134, 0.2395, 0.3603], ["O", 0.4156, 0.8325, 0.8968], ["Ga", 0.445, 0.1746, 0.2379], ["O", 0.7156, 0.8652, 0.1409], ["O", 0.3512, 0.0682, 0.922], ["La", 0.3016, 0.9211, 0.055], ["O", 0.0836, 0.8498, 0.7591], ["O", 0.4856, 0.6829, 0.5951], ["O", 0.3594, 0.7763, 0.4123], ["O", 0.453, 0.8068, 0.1377], ["O", 0.3408, 0.2855, 0.1992], ["O", 0.1149, 0.5872, 0.2968], ["Ga", 0.225, 0.0154, 0.3077], ["O", 0.1113, 0.6028, 0.7014], ["O", 0.6357, 0.3346, 0.6585], ["O", 0.9977, 0.4886, 0.4961], ["O", 0.3648, 0.5592, 0.8189], ["O", 0.4993, 0.9455, 0.5018], ["Ga", 0.217, 0.139, 0.8917], ["La", 0.6089, 0.4144, 0.356], ["Ga", 0.6155, 0.7456, 0.6581], ["La", 0.7243, 0.0672, 0.0834], ["O", 0.8899, 0.6465, 0.3558], ["O", 0.9754, 0.7521, 0.1324], ["Ga", 0.1032, 0.2314, 0.421], ["La", 0.0542, 0.7895, 0.3316], ["O", 0.3752, 0.0335, 0.2544], ["Ga", 0.4317, 0.6533, 0.1562], ["O", 0.6306, 0.3855, 0.1493], ["Ga", 0.4226, 0.5398, 0.96], ["O", 0.9041, 0.4836, 0.1869], ["O", 0.2543, 0.5683, 0.4998], ["O", 0.0402, 0.341, 0.3247], ["Ga", 0.5484, 0.2997, 0.0451], ["La", 0.5928, 0.1349, 0.5136], ["O", 0.2342, 0.2865, 0.4852], ["Ga", 0.3086, 0.2316, 0.6137], ["O", 0.1189, 0.0631, 0.9936], ["O", 0.8865, 0.738, 0.7965], ["O", 0.5336, 0.1567, 0.1065], ["O", 0.1694, 0.4144, 0.139], ["O", 0.6731, 0.0265, 0.3057], ["O", 0.1727, 0.7896, 0.9697], ["La", 0.9973, 0.9017, 0.942], ["O", 0.9367, 0.2934, 0.9416], ["O", 0.9063, 0.9234, 0.3311], ["O", 0.8182, 0.2158, 0.7315], ["La", 0.8616, 0.1249, 0.3813], ["La", 0.2064, 0.4223, 0.7765], ["Ga", 0.2886, 0.3465, 0.0655], ["O", 0.9836, 0.0538, 0.7857], ["O", 0.5383, 0.6112, 0.0369], ["O", 0.6598, 0.2778, 0.9326], ["La", 0.1142, 0.0074, 0.6334], ["O", 0.0117, 0.153, 0.5181], ["O", 0.6093, 0.868, 0.7582], ["La", 0.5115, 0.486, 0.6672]]}, "structure_after_r2scan": {"lattice_angstrom": [[12.085, -0.125, -0.162], [-0.125, 11.614, 0.041], [-0.162, 0.041, 11.446]], "sites_fractional": [["O", 0.2267, 0.9813, 0.4602], ["La", 0.1108, 0.6013, 0.0936], ["O", 0.8461, 0.485, 0.7644], ["O", 0.7497, 0.7655, 0.579], ["O", 0.6439, 0.6328, 0.7822], ["O", 0.6833, 0.7592, 0.3308], ["Ga", 0.7918, 0.6161, 0.8264], ["Ga", 0.1116, 0.6076, 0.5285], ["La", 0.5155, 0.883, 0.3262], ["Ga", 0.398, 0.6317, 0.4629], ["Ga", 0.6818, 0.2424, 0.7833], ["Ga", 0.766, 0.6764, 0.4489], ["Ga", 0.7526, 0.8895, 0.2659], ["O", 0.3014, 0.89, 0.6707], ["O", 0.0451, 0.7575, 0.5413], ["O", 0.0701, 0.5104, 0.9212], ["Ga", 0.9646, 0.4277, 0.8444], ["O", 0.6266, 0.0957, 0.7608], ["O", 0.4241, 0.5779, 0.302], ["La", 0.8125, 0.6697, 0.1575], ["O", 0.819, 0.9765, 0.9287], ["O", 0.8564, 0.1892, 0.1507], ["La", 0.5934, 0.7767, 0.9478], ["Ga", 0.0092, 0.7269, 0.7005], ["O", 0.4104, 0.1294, 0.6175], ["O", 0.1534, 0.1606, 0.2876], ["O", 0.7858, 0.5786, 0.9823], ["O", 0.7363, 0.2844, 0.4338], ["O", 0.0241, 0.3344, 0.7283], ["La", 0.8341, 0.3908, 0.575], ["La", 0.4523, 0.0001, 0.7688], ["Ga", 0.9538, 0.2021, 0.7929], ["O", 0.2131, 0.2988, 0.9563], ["La", 0.7815, 0.9742, 0.7127], ["O", 0.7512, 0.0451, 0.5296], ["O", 0.3531, 0.3565, 0.7008], ["O", 0.714, 0.5288, 0.4792], ["O", 0.168, 0.9125, 0.2171], ["Ga", 0.3484, 0.9001, 0.52], ["O", 0.2008, 0.162, 0.736], ["La", 0.262, 0.7429, 0.8055], ["O", 0.3176, 0.549, 0.0686], ["La", 0.806, 0.38, 0.0675], ["La", 0.0585, 0.2364, 0.1198], ["O", 0.4351, 0.3745, 0.9733], ["La", 0.2704, 0.4261, 0.356], ["O", 0.4463, 0.4629, 0.4813], ["Ga", 0.9856, 0.4975, 0.3375], ["O", 0.5109, 0.2285, 0.3665], ["O", 0.4189, 0.8352, 0.9041], ["Ga", 0.4477, 0.1779, 0.2313], ["O", 0.7119, 0.8504, 0.1088], ["O", 0.346, 0.0661, 0.9231], ["La", 0.303, 0.9206, 0.0631], ["O", 0.0874, 0.8476, 0.7718], ["O", 0.4968, 0.6742, 0.5869], ["O", 0.3593, 0.7804, 0.4153], ["O", 0.4364, 0.7986, 0.155], ["O", 0.3727, 0.3145, 0.203], ["O", 0.1137, 0.5947, 0.3196], ["Ga", 0.2297, 0.0272, 0.3074], ["O", 0.1134, 0.608, 0.7], ["O", 0.6298, 0.3338, 0.6638], ["O", 0.9965, 0.5004, 0.503], ["O", 0.367, 0.5668, 0.815], ["O", 0.4938, 0.9524, 0.5098], ["Ga", 0.2227, 0.1492, 0.899], ["La", 0.5923, 0.4138, 0.3543], ["Ga", 0.6204, 0.7406, 0.6556], ["La", 0.7216, 0.071, 0.0625], ["O", 0.8867, 0.6545, 0.3531], ["O", 0.9777, 0.7522, 0.1209], ["Ga", 0.093, 0.2243, 0.4232], ["La", 0.0418, 0.8052, 0.3277], ["O", 0.3737, 0.0373, 0.2485], ["Ga", 0.4244, 0.6433, 0.1597], ["O", 0.6357, 0.3904, 0.1525], ["Ga", 0.4282, 0.5309, 0.9544], ["O", 0.9272, 0.4934, 0.1826], ["O", 0.2584, 0.5709, 0.5146], ["O", 0.004, 0.3276, 0.3425], ["Ga", 0.554, 0.3046, 0.0429], ["La", 0.5888, 0.1486, 0.5317], ["O", 0.2168, 0.2843, 0.5014], ["Ga", 0.302, 0.2279, 0.6267], ["O", 0.1192, 0.0738, 0.9946], ["O", 0.8887, 0.7384, 0.7944], ["O", 0.5345, 0.1589, 0.1022], ["O", 0.1688, 0.4028, 0.1635], ["O", 0.6726, 0.0212, 0.2734], ["O", 0.1849, 0.7759, 0.9857], ["La", 0.0008, 0.9026, 0.9496], ["O", 0.9372, 0.2917, 0.9345], ["O", 0.8938, 0.9274, 0.3033], ["O", 0.8185, 0.2201, 0.7204], ["La", 0.8429, 0.1275, 0.374], ["La", 0.1994, 0.427, 0.7701], ["Ga", 0.2962, 0.3731, 0.0757], ["O", 0.9794, 0.0517, 0.7714], ["O", 0.5301, 0.6104, 0.0444], ["O", 0.6712, 0.2729, 0.9407], ["La", 0.1155, 0.0005, 0.6345], ["O", 0.0097, 0.1168, 0.4976], ["O", 0.6114, 0.8627, 0.7574], ["La", 0.5035, 0.4797, 0.6737]]}, "run_times": ["r²SCAN and HSE06 on the channel's crystal in our DFT code (8 atoms): 8 s on 16 vCPUs (Intel Xeon).", "melt, quench and vibrations of the glass with PET-MAD, 6 runs (105 atoms): 1,977 to 2,139 s each on 4 vCPUs (AMD EPYC).", "r²SCAN relaxation of the glass in our DFT code, 6 runs (105 atoms): 121 to 1,697 s each on 16 vCPUs (AMD EPYC).", "levels of the glass in our DFT code, once with HSE06 and twice with dielectric-dependent PBE0, 6 runs (105 atoms): 342 to 593 s each on 16 vCPUs (AMD EPYC, Intel Xeon).", "melt and quench of the insulator on the channel with PET-MAD, 10 runs (275 atoms): 693 to 1,661 s each on 16 vCPUs (AMD EPYC, Intel Xeon).", "r²SCAN relaxation of the stack in our DFT code, 10 runs (371 atoms): 341 to 852 s each on 16 vCPUs (AMD EPYC, Intel Xeon)."]}